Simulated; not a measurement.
{"formula": "Na2CaPuBr8", "space_group": "P2/m", "property": "Bader charges", "method": {"name": "r²SCAN+U (U = 1 eV on Pu), with Bader's analysis of the density", "program": "our DFT code", "known_error": "In our tests on over 100 crystals, our DFT code's and VASP's mean charges of an element differed by 0.01 e in the median, and by about 0.3 e at most, in perchlorates, where our DFT code's match a calculation with all the electrons."}, "notes": ["Sites are numbered by element in the order of the structure's list, and are given only where an element's atoms differ by 0.05 e or more.", "A Bader charge is not an oxidation state: in a salt it's usually smaller, and in an alloy it also counts how the atoms share the space.", "Our own script averages the atoms' charges, and gives any maximum of the density on a bond between two like atoms of a non-metal or metalloid to those atoms.", "The values leave out spin–orbit coupling.", "The remaining notes are on the crystal's structure and ground state.", "r²SCAN+U can choose the wrong magnetic order, or give one to a crystal that really has none."], "caution": "The crystal's structure or ground state is in some doubt; see the notes after the results.", "structure": {"cell": {"a": 6.6, "b": 8.703, "c": 6.983, "beta": 92.86}, "sites": [["Na", "2i", 0, 0.2373, 0], ["Ca", "1g", 0.5, 0, 0.5], ["Pu", "1h", 0.5, 0.5, 0.5], ["Br", "2m", 0.2378, 0, 0.1748], ["Br", "2n", 0.2453, 0.5, 0.1748], ["Br", "4o", 0.2723, 0.2648, 0.6531]], "relaxed_in": "r²SCAN+U (U = 1 eV on Pu)", "starting_structure": "a calculated one from the Alexandria database"}, "values": {"mean_charges_e": {"Na": 0.88, "Ca": 1.58, "Pu": 2.13, "Br": -0.68}, "charges_of_unlike_sites_e": {"Br1": -0.81, "Br2": -0.64, "Br3": -0.65}, "mean_basin_volumes_Å3": {"Na": 10.0, "Ca": 14.2, "Pu": 19.4, "Br": 42.7}}, "ground_state": {"method": "r²SCAN+U", "program": "our DFT code", "energy_above_hull_meV_per_atom": 37, "magnetic_order": "ferromagnetic", "kind_of_order_is_decided_in_this_method": false}, "notes_on_the_results": {"notes": ["The remaining notes are on the crystal's structure and ground state.", "The ground state's moments on plutonium are the spins alone, without the orbital moments that spin–orbit coupling brings. The real moments on plutonium, and their order, may be quite different, or they may vanish.", "The magnetic order is undecided, since the lowest states are too close to rank with confidence.", "An order of the f orbitals strains the crystal by up to 0.7% and shifts atoms by up to 0.04 Å, which is averaged out in the structure that is given."]}, "run_times": {"this_property": ["Our DFT code, r²SCAN+U single point with Bader charges (12 atoms, 96 k-points, spin-polarised): 54 s on 16 vCPUs (Intel Xeon)."]}}